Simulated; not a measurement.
{"formula": "Ca(BH4)2", "space_group": "P4_2/m", "property": "relaxed structure and formation energy", "method": {"name": "r²SCAN", "program": "dft", "known_error": "On compounds other than oxides and halides in our tests, it missed measured formation enthalpies by 0.06 eV per atom and volumes by 1.6% on average. Its competing phases and elements may have used any of our builds. Put on one zero, their energies agreed within 0.13 meV per atom in nine of ten, but about one magnetic run in fifty ended in another state."}, "notes": ["The hull is built from a list of measured and predicted phases of these elements, in the same method. Most of those were relaxed by a learned potential and then loosely by DFT, which in a few left the potential's cell as it was.", "The formation energy leaves out zero-point energy, which matters with so much hydrogen.", "A label such as H1 counts that element's sites, in the structure's order.", "The formation energy is relative to fcc Ca, α-rhombohedral B and H₂ molecules.", "The gap in r²SCAN is typically 20 to 30% too narrow, by our tests."], "values": {"formation_energy_eV_per_atom": -0.396, "energy_above_hull_meV_per_atom": 9, "cohesive_energy_eV_per_atom": 3.41, "band_gap_eV": 5.69, "gap_is_direct": false, "least_direct_gap_eV": 5.81, "density_g_per_cm3": 1.19, "volume_Å3_per_atom": 8.88, "magnetic_order": "none", "dimensions_of_bonding": 3, "is_polar": false, "nearest_neighbours_Å": {"B–H": 1.21, "Ca–H": 2.28}, "neighbours": {"Ca": "10 H (2 at 2.28, 4 at 2.43 and 4 at 2.45 Å)", "B": "4 H (2 at 1.21 and 2 at 1.22 Å)", "H1": "1 B at 1.21 Å and 1 Ca at 2.28 Å", "H2": "1 B at 1.21 Å and 2 Ca at 2.45 Å", "H3": "1 B at 1.22 Å and 1 Ca at 2.43 Å"}, "lowest_mixture_of_other_formulas": [{"formula": "H2", "share_of_atoms": 0.394}, {"formula": "CaB12H12", "space_group": "C2/c", "share_of_atoms": 0.379, "formation_energy_eV_per_atom": -0.361, "structure_is_from": "the Materials Project"}, {"formula": "CaH2", "space_group": "Pnma", "share_of_atoms": 0.227, "formation_energy_eV_per_atom": -0.673, "structure_is_from": "the Materials Project"}], "energy_above_that_mixture_meV_per_atom": -106}, "measured": ["Measured on Ca(BH4)2 (phase not stated): density 1.069 g/cm³."], "structure": {"cell": {"a": 6.685, "c": 4.373}, "sites": [["Ca", "2c", 0, 0.5, 0], ["B", "4j", 0.2792, 0.1845, 0], ["H", "4j", 0.0982, 0.1734, 0], ["H", "4j", 0.3336, 0.0111, 0], ["H", "8k", 0.2733, 0.6599, 0.2742]], "relaxed_in": "r²SCAN", "before_relaxation": {"source": "a calculated one from the Materials Project", "space_group": "P4_2", "cell": {"a": 6.806, "c": 4.361}, "sites": [["Ca", "2c", 0, 0.5, 0], ["B", "4d", 0.1883, 0.2864, 0.4939], ["H", "4d", 0.0145, 0.3336, 0.4931], ["H", "4d", 0.1083, 0.8184, 0.9608], ["H", "4d", 0.267, 0.3308, 0.7369], ["H", "4d", 0.28, 0.3658, 0.2859]]}}, "notes_on_the_results": {"notes": ["DFT reaches this structure both by itself and after a learned potential has taken the relaxation's first steps. No distortion of lower symmetry was looked for, except any that an order of spins or orbitals brings, so the crystal may be unstable against one.", "The crystal's relaxation began in space group P4_2 with 22 atoms in the primitive cell, and ended within 0.03 Å of the higher symmetry of space group P4_2/m.", "Through its 10 H, Ca shares edges with 2 Ca and 4 B, and corners with 2 B. Through its 4 H, B shares edges with 2 Ca, and a corner with 1 Ca.", "The crystal lies 9 meV per atom above another structure of this formula, one from the Materials Project in space group Fddd. That structure has a formation energy of −0.404 eV per atom and 9.5 Å³ per atom, and is listed with 22 atoms in its primitive cell. On its own mesh of k-points, that structure's gap is 5.4 eV in r²SCAN. The Materials Project or the COD lists a sample in that space group.", "No moments survive from a start with parallel spins.", "The band gap is indirect, from M to R. The least direct gap lies at M."]}, "run_times": {"relaxation_and_ground_state": ["The learned potential PET-MAD, first guess at the structure, which DFT may not use (22 atoms): 14 s on 4 vCPUs (AMD EPYC).", "r²SCAN single point, 2 runs (22 atoms, 48 k-points, spin-polarised): 9 to 11 s each on 4 vCPUs (AMD EPYC).", "r²SCAN relaxation, 2 runs (22 atoms): 11 s (45 k-points, 5 steps) and 14 s (48 k-points, 7 steps) on 4 vCPUs (AMD EPYC).", "r²SCAN relaxation (22 atoms, 192 k-points, 2 steps): 7 s on 16 vCPUs (AMD EPYC).", "r²SCAN single point with band energies (22 atoms, 48 k-points, bands at 58 k-points): 7 s on 16 vCPUs (AMD EPYC).", "r²SCAN single point with band energies (22 atoms, 48 k-points, bands at 11 k-points): 9 s on 4 vCPUs (AMD EPYC).", "Together these used 8.3 vCPU-minutes."]}}